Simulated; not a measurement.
{"formula": "NaBrO3", "space_group": "P2_13", "property": "sound speeds, the Debye temperature, and rough estimates of the thermal conductivity", "method": {"name": "Christoffel's equation for sound, starting from the crystal as relaxed in r²SCAN+rVV10", "program": "dft", "run_in": "r²SCAN+rVV10", "by_quantity": ["Debye temperature, longitudinal speed of sound, transverse speed of sound: r²SCAN+rVV10, from the elastic constants"], "in_general": "The elastic constants, from strained cells in the ground state's own method, give the speeds and the Debye temperature. Cahill's model gives the conductivity of a glass, and Slack's formula a rough one for the crystal, with no scattering calculated and the anharmonicity guessed from Poisson's ratio. In our test on 51 measured crystals, with r²SCAN's elastic constants, Slack's was typically off by a factor of 2.6, either way. The ground state's own program gives the stresses. Our own scripts fit the elastic constants to them, and apply the published formulas."}, "structure": {"cell": {"a": 6.609}, "sites": [["Na", "4a", 0.0776, 0.0776, 0.0776], ["Br", "4a", 0.4026, 0.4026, 0.4026], ["O", "12b", 0.0057, 0.2164, 0.4007]], "relaxed_in": "r²SCAN+rVV10", "starting_structure": "a measured one from the Crystallography Open Database"}, "values": {"longitudinal_sound_speed_of_a_polycrystal_in_km/s": 4.3, "shear_sound_speed_of_a_polycrystal_in_km/s": 2.42, "Debye_mean_of_the_sound_speeds_in_km/s": 2.69, "highest_sound_speed_in_any_direction_in_km/s": 4.51, "lowest_sound_speed_in_any_direction_in_km/s": 2.25, "acoustic_impedance_of_a_polycrystal_in_MRayl": 14.9, "Debye_temperature_from_the_elastic_constants_in_K": 329, "least_lattice_thermal_conductivity_at_300_K_by_Cahill's_model_in_W/(m_K)": 0.79, "lattice_thermal_conductivity_at_300_K_by_Slack's_formula_in_W/(m_K)": 1.5}, "notes_on_the_results": {"notes": ["Sound, from the elastic constants by the DFT code's r²SCAN+rVV10: in a polycrystal 4.30 km/s lengthwise and 2.42 in shear, from a bulk modulus of 37.0 GPa, a shear modulus of 20.4 GPa and a density of 3.47 g/cm³. Its acoustic impedance is 14.9 MRayl.", "The three waves' speeds in km/s are 4.51, 2.25 and 2.25 along a. Over all directions they range from 2.25 to 4.51.", "Debye temperature: 329 K, from a mean speed of 2.69 km/s, which is over the single crystal's directions and weights the slowest waves most.", "Cahill's model gives 0.79 W/(m K) at 300 K for the conductivity that its lattice would have as a glass, which is roughly the least that it could have.", "Slack's formula gives 1.5 W/(m K) at 300 K, for 20 atoms in the primitive cell and a Grüneisen parameter of 1.59, which is only guessed from Poisson's ratio, 0.27. No scattering of phonons was calculated."]}, "run_times": {"this_calculation": ["r²SCAN+rVV10 relaxation in a fixed cell for the elastic constants, 3 runs (20 atoms, 54 k-points): from 10 s (3 steps) to 69 s (7 steps) on 16 vCPUs (AMD EPYC), summing to 2.4 min."]}}